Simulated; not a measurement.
{"formula": "SrCa4Cu2N4", "space_group": "P4/ncc", "property": "band gap under pressure", "method": {"name": "r²SCAN, from cells of slightly less and more volume with the shape and atoms relaxed, at 0 K", "program": "dft", "known_error": "In our tests of r²SCAN on nine mostly stiff crystals without moments, the gap's dE/d ln V was on average 1.0 eV from the measured one and its dE/dP 7 meV per GPa, though a soft crystal's error per GPa can be many times that."}, "caution": "Some of these results are doubtful; see the notes after them.", "values": {"gap_slope_with_pressure_meV_per_GPa": -5.2, "gap_slope_with_log_volume_eV": 0.37, "least_direct_gap_slope_with_log_volume_eV": 0.13, "hydrostatic_bulk_modulus_GPa": 71.5}, "structure": {"origin_choice": 2, "cell": {"a": 8.096, "c": 12.375}, "sites": [["Sr", "4c", 0.25, 0.25, 0.1468], ["Ca", "16g", 0.0809, 0.6321, 0.0888], ["Cu", "8f", 0.094, 0.906, 0.25], ["N", "16g", 0.0606, 0.6306, 0.8956]], "relaxed_in": "r²SCAN", "starting_structure": "a guess, made by putting other elements into another crystal's structure, and relaxing or resizing it with learned potentials"}, "ground_state": {"method": "r²SCAN", "program": "dft", "energy_above_hull_meV_per_atom": 0, "band_gap_eV": 0.47, "magnetic_order": "none"}, "notes_on_the_results": {"notes": ["With 2% less and more volume (steps of 0.02 in ln V), and the shape and atoms relaxed, the pressure changes by +1.49 and −1.37 GPa, which is a bulk modulus of 71.5 GPa. Each 1% of volume changes a by 0.38% and c by 0.25%.", "The r²SCAN gap changes by −9 meV when squeezed and by +6 meV when stretched, so dE/d ln V is 0.37 eV and dE/dP is −5.2 meV per GPa.", "The least direct gap changes by −3 meV when squeezed and by +2 meV when stretched, so its dE/d ln V is 0.13 eV and its dE/dP is −1.9 meV per GPa.", "A slope of under 1 eV in the volume is within the method's error, so even its sign is unsure.", "The remaining notes are on the crystal's structure and ground state.", "In r²SCAN, a gap as narrow as this crystal's is often half the real one, or less."]}, "run_times": {"this_property": ["r²SCAN relaxation in a fixed cell, 5 runs (44 atoms, 75 k-points): from 16 s (1 step) to 1.9 min (4 steps) on 16 vCPUs, summing to 4.2 min.", "r²SCAN single point with band energies, 3 runs (44 atoms, 36 k-points, bands at 22 k-points): 19 to 57 s each on 16 vCPUs, summing to 98 s.", "Together these used 93 vCPU-minutes."]}}